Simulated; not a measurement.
{"formula": "HfVSb", "space_group": "I4/mmm", "property": "Mössbauer parameters", "of": {"nucleus": "121Sb"}, "method": {"name": "r²SCAN", "program": "dft", "known_error": "In our tests its isomer shifts missed 16 measured ones by 0.5 mm/s on average, and its quadrupole couplings missed 83 measured ones of various elements, three of them Sb's, by 10% in the median."}, "notes": ["The parameters are for atoms at rest. Velocities are for the γ ray of 37.13 keV. The coupling is eQVzz, for the ground level's tabulated quadrupole moment Q of −543 mb (Stone, IAEA, INDC(NDS)-0833, 2021).", "The hyperfine field rests on the calculated magnetic order, leaves out its orbital and dipolar parts, and isn't given as a value. At Sb in Pd₂MnSb it was 15% too large (Phys. Rev. C 13, OSTI 7362589).", "The isomer shift is against InSb, from the density at the nucleus by a straight line that is fitted to the measured shifts of 16 sites. In our tests that line put InSb itself at +0.47 mm/s, and not at zero. How well it ranks similar crystals hasn't been tested.", "Spin–orbit coupling is left out, which can move the gradients at and beside Hf and Sb. In our tests it moved some heavy elements' by next to nothing, and Bi's in Bi₂Se₃ by over half.", "The gradients are those of the magnetic state, whose order, uneven filling of the orbitals or slight distortion can give a site a gradient or an asymmetry that the structure's symmetry forbids."], "caution": "The crystal's structure or ground state is in some doubt; see the notes after the results.", "structure": {"cell": {"a": 4.031, "c": 14.268}, "sites": [["Hf", "4e", 0, 0, 0.1636], ["V", "4c", 0, 0.5, 0], ["Sb", "4e", 0, 0, 0.367]], "relaxed_in": "r²SCAN", "starting_structure": "a guess, made by putting other elements into a structure that a learned potential had relaxed, and scaling its cell"}, "values": {"sites": {"Sb": {"isomer_shift_mm_per_s": 2.82, "quadrupole_coupling_mm_per_s": -0.06, "Vzz_1e21_V_per_m2": 0.142, "asymmetry": 0, "Vzz_axis": "along c (towards a neighbouring Hf)", "contact_hyperfine_field_T": null}}}, "ground_state": {"method": "r²SCAN", "program": "dft", "energy_above_hull_meV_per_atom": 12, "magnetic_order": "antiferromagnetic"}, "notes_on_the_results": {"notes": ["At Sb the calculation gives a contact hyperfine field of zero.", "By Löwdin's projections, Sb's valence shell holds 1.43 s and 3.80 p electrons, of which the p orbital along the axis of Vzz holds 1.29 electrons, and the two across it 1.25 each on average. These counts move charge from anions to cations, so they compare only between sites with like neighbours, and to about 0.03 electron. In our tests an imbalance of under 0.2 electron followed the gradient poorly. In a few test crystals an s electron was worth about −19 mm/s of shift, and a p electron +1.", "The remaining notes are on the crystal's structure and ground state.", "Only some starts reach its moments, and DFT often gives such a metal moments that the real one lacks, so this one's may not be real."]}, "run_times": {"this_property": ["r²SCAN single point with electric field gradients, 2 runs (6 atoms, spin-polarised): 73 s (1,728 k-points) and 80 s (3,200 k-points) on 16 vCPUs (AMD EPYC).", "r²SCAN single point (6 atoms, 800 k-points, spin-polarised): 1.8 min on 4 vCPUs (AMD EPYC).", "Together these used 48 vCPU-minutes."]}}